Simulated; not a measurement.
{"formula": "CuV2S4", "space_group": "Fd-3m", "property": "relaxed structure and ground state", "method": {"name": "revPBE", "program": "dft", "in_general": "The crystal is relaxed with density functional theory in a plane-wave PAW code, using revPBE, a GGA functional, with spin. DFT starts from a learned potential's guess (PET-MAD or PET-OMat) where that lies near the starting structure, and from the starting structure too where the guess goes far. A few collinear magnetic orders are tried wherever a moment survives, and the relaxation keeps the starting symmetry unless such an order lowers it. All this is at 0 K, for perfectly ordered crystals, without zero-point energy, spin–orbit coupling, a Hubbard U or long-range dispersion forces.", "caveats": ["The ground state's runs didn't search the filling of the open d or f shell, so a state of lower energy, perhaps with a gap, may have been missed."]}, "structure": {"origin_choice": 2, "cell": {"a": 9.922}, "sites": [["Cu", "8a", 0.125, 0.125, 0.125], ["V", "16d", 0.5, 0.5, 0.5], ["S", "32e", 0.2562, 0.2562, 0.2562]], "relaxed_in": "revPBE", "starting_structure": "a calculated one from the Materials Project", "before_relaxation": {"space_group": "Fd-3m", "origin_choice": 2, "cell": {"a": 9.872}, "sites": [["Cu", "8a", 0.125, 0.125, 0.125], ["V", "16d", 0.5, 0.5, 0.5], ["S", "32e", 0.2561, 0.2561, 0.2561]]}}, "values": {"volume_Å3_per_atom": 17.44, "density_g_per_cm3": 3.99, "formation_energy_eV_per_atom": -0.713, "band_gap_eV": 0.0, "magnetic_order": "antiferromagnetic", "net_spin_moment_μB_per_formula_unit": 0.0, "largest_atomic_spin_moment_μB": 1.23}, "notes_on_the_results": {"notes": ["Relaxed CuV₂S₄: space group Fd-3m, 14 atoms in the primitive cell, 17.44 Å³ per atom, 3.99 g/cm³", "Neighbours: Cu has 4 S at 2.26 Å [CuS₄ tetrahedron]. V has 6 S at 2.42 Å [VS₆ octahedron]. S has 1 Cu at 2.26 Å and 3 V at 2.42 Å. The shortest V–V distance is 3.51 Å.", "Formation energy: −0.713 eV per atom, from fcc Cu (space group Fm-3m), bcc V (space group Im-3m) and orthorhombic S₈ (space group Fddd).", "Magnetism: undecided, since the lowest states are too close to rank with confidence. One has a net moment of 3.0 μB per formula unit, and the results here are for another, which is antiferromagnetic, with no net moment. Spins are opposed in 2/3 of the V–V pairs at 3.51 Å. The spins form alternating (100) layers, 2.5 Å apart. The moments within atomic spheres, whose radii are about 0.4 of each atom's shortest bond and so grow with it, are V ±1.23 μB.", "This is the lowest state found from 14 collinear starts. On the structure relaxed from parallel spins, rougher runs with fewer k-points give the states these energies in meV per V, by the share of V–V pairs that are opposed: parallel, 0; this order (2/3 at 3.52 Å and 2/3 at 6.10 Å), +0.8; half at 3.52 Å and half at 6.10 Å, +9.0; 2/3 at 3.52 Å and 1/3 at 6.10 Å, +9.2. With each relaxed and with the full k-points, this state lies 3.8 meV per V below parallel spins. The list leaves out further states, from +17.8 up.", "This order strains the crystal by up to 0.7%, which is averaged out in the structure above. Before that averaging, V has 6 S (4 at 2.41 and 2 at 2.44 Å).", "Band gap (revPBE): none, so it is a metal. The density of states at the Fermi level, averaged over about 0.1 eV, is 0.71 per eV per atom."]}, "run_times": {"this_calculation": ["revPBE single point, 19 runs: from 6 s (14 atoms, 5×5×5 k-mesh, light settings) to 64 s (28 atoms, 64 k-points, spin-polarised, light settings) on 4 vCPUs (Intel Xeon), summing to 6.0 min.", "revPBE single point (14 atoms, 7×7×7 k-mesh, spin-polarised): 10 s on 16 vCPUs (AMD EPYC).", "revPBE relaxation, 2 runs (14 atoms, 6×6×6 k-mesh, spin-polarised, 5 steps): 13 to 34 s each on 16 vCPUs.", "revPBE single point with band energies (14 atoms, 7×7×7 k-mesh, bands at 176 k-points, spin-polarised): 30 s on 16 vCPUs (Intel Xeon).", "Together these used 47 vCPU-minutes."]}}